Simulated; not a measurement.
{"formula": "RbMgPdF6", "space_group": "Imma", "property": "effective masses", "method": {"name": "r²SCAN without spin–orbit coupling or phonons, as the bare bands' conductivity masses, averaged over each edge's carriers at 300 K", "program": "The DFT code and BoltzTraP2 26.3.1"}, "notes": ["A carrier's mass is the harmonic mean over directions.", "The distance to the next band is the least at one k-point, among the states within 0.1 eV of the edge.", "The moments are held in their order, which a real crystal may have lost at 300 K. Another order, even of nearly the same energy, can halve or double a heavy mass.", "Values are capped at 50 mₑ. A heavier mass is only rough, and the interpolation's noise can make it far too light.", "Coordinates of k are in the reciprocal axes of the conventional cell.", "The remaining notes are on the crystal's structure and ground state.", "r²SCAN can choose the wrong magnetic order, or give one to a crystal that really has none."], "caution": "Some of these results are doubtful; see the notes after them.", "structure": {"cell": {"a": 7.153, "b": 7.76, "c": 10.168}, "sites": [["Rb", "4e", 0, 0.25, 0.6032], ["Mg", "4c", 0.25, 0.25, 0.25], ["Pd", "4a", 0, 0, 0], ["F", "4e", 0, 0.25, 0.3144], ["F", "4e", 0, 0.25, 0.9071], ["F", "16j", 0.2026, 0.0616, 0.1202]], "relaxed_in": "r²SCAN", "starting_structure": "a calculated one from the Alexandria database"}, "values": {"electron_mass_mₑ": "over 50", "electron_masses_by_direction_mₑ": {"along a": 49, "along c": "over 50", "along b": "over 50"}, "electron_density_of_states_mass_mₑ": 28, "effective_density_of_conduction_states_at_300_K_per_cm3": 3.8e+21, "conduction_bottom_at": "zone-boundary point k = (0.5, 0, 0.5)", "distance_to_the_next_conduction_band_of_its_spin_eV": 0.32, "hole_mass_mₑ": 4.9, "hole_masses_by_direction_mₑ": {"along b": 1.6, "along a": "over 50", "along c": "over 50"}, "hole_density_of_states_mass_mₑ": 13, "effective_density_of_valence_states_at_300_K_per_cm3": 1.1e+21, "valence_top_at": "zone-boundary point k = (0, 0.5, 0.5)", "distance_to_the_next_valence_band_of_its_spin_eV": 1.09}, "ground_state": {"method": "r²SCAN", "program": "dft", "energy_above_hull_meV_per_atom": 43, "magnetic_order": "antiferromagnetic"}, "notes_on_the_results": {"notes": ["The conduction band comes within 0.02 eV of its bottom at a point near k = (0.44, 0.5, 0.47) too.", "Electrons, whose edge lies at the zone-boundary point k = (0.5, 0, 0.5): 48.6 mₑ along a, 59 along c and 390 along b, with a harmonic mean of 75. Their band comes within 0.02 eV of that edge at a point near k = (0.44, 0.5, 0.47), where the gap counts as direct. Their density-of-states mass, with all bands and valleys, is 28.2 mₑ. At the edge's own wavevector, the next band of its spin lies 0.50 eV higher. Among the states within 0.1 eV of the edge, that vertical distance falls to about 0.32 eV.", "The valence band comes within 0.02 eV of its top at a point near k = (0.44, 0.5, 0.47) too.", "Holes, whose edge lies at the zone-boundary point k = (0, 0.5, 0.5): 1.65 mₑ along b, 170 along a and 170 along c, with a harmonic mean of 4.85. Their band comes within 0.02 eV of that edge at a point near k = (0.44, 0.5, 0.47), where the gap counts as direct. Their density-of-states mass, with all bands and valleys, is 12.6 mₑ. At the edge's own wavevector, the next band of its spin lies 1.24 eV lower. Among the states within 0.1 eV of the edge, that vertical distance falls to about 1.09 eV.", "The gap of these bands, 1.16 eV, is well under HSE06's, 2.94, so their edges may be other states than the real ones, or have other shapes.", "The remaining notes are on the crystal's structure and ground state.", "Without a U, the gap in r²SCAN of a compound with moments on an open d shell can be several times too narrow."], "on_the_method": {"known_error": "We have no test on magnets or on bands as narrow as its electrons' and holes', whose masses depend strongly on the functional, and whose real carriers often hop as small polarons."}}, "run_times": {"this_property": ["r²SCAN single point with band energies, 6 runs (18 atoms, 144 k-points, spin-polarised): from 17 s (bands at 57 k-points) to 2.0 min (bands at 320 k-points) on 16 vCPUs, summing to 6.2 min.", "BoltzTraP2, band interpolation and Boltzmann transport (18 atoms, 6 bands, 587 irreducible k-points): 6 s on 4 vCPUs (AMD EPYC).", "Together these used 1.7 vCPU-hours."]}}